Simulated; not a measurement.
{"formula": "HgBeS2", "space_group": "I-42d", "property": "point defect", "of": {"defect": "Tm on Hg's site"}, "method": {"name": "r²SCAN supercell at one k-point, searched from several starting structures in PBEsol, corrected for its size, and set against HSE06's band edges, with the 4f electrons of Tm held in the core, as many as Tm³⁺ has", "program": "VASP 6.6.1, with our DFT code for the band edges and the permittivity, and pydefect 0.10.1 for the correction", "known_error": "This sort of defect wasn't checked systematically, but donors' levels deeper than 0.1 eV were 0.4 eV from measured ones on average, and anion vacancies' 0.6 eV; any level at which the 4f shell of Tm gains or loses an electron is missing, and so is any charge that needs one; formation energies were 0.5 eV off for Schottky and Frenkel pairs, nearly all in halides, and a like calculation of neutral oxygen vacancies was 0.8 eV off."}, "notes": ["Charges from +1 to −1 were calculated, in a supercell of 48 atoms whose images lie 10.1 Å apart. There, at one mean-value k-point, away from Γ, VASP relaxed eleven defect structures with PBEsol, and then, with r²SCAN, the best at each charge that the defect held. A relaxation stops, often at its first step in the second functional, once it is predicted to gain under 4 meV more in the first or 8 meV in the second, and that gain is counted. One that runs out of steps may have up to 50 meV left. The size correction (after Kumagai and Oba) uses a static permittivity of 12.8 to 19.1 by axis.", "The 4f electrons of Tm are held in the core, so any band edge, level or trapping that they would bring is left out.", "The remaining notes are on the crystal's structure and ground state.", "The gap in r²SCAN is typically 20 to 30% too narrow, by our tests."], "caution": "Some of these results are doubtful; see the notes after them.", "structure": {"cell": {"a": 5.481, "c": 10.228}, "sites": [["Hg", "4a", 0, 0, 0], ["Be", "4b", 0, 0, 0.5], ["S", "8d", 0.3182, 0.25, 0.125]], "relaxed_in": "r²SCAN", "starting_structure": "a calculated one from the Alexandria database"}, "values": {"host_band_gap_eV": 2.5, "stable_charges": [1, 0], "further_charges_may_be_stable": true, "transition_levels": [{"charges": "+1/0", "above_valence_band_eV": null, "below_conduction_band_eV": null}], "formation_energy_with_fermi_level_at_valence_band_top_eV": {"+1": -0.16, "0": null, "-1": 4.87}, "formation_energy_with_fermi_level_in_mid_gap_eV": 1.09, "growth_for_these_energies": {"favours_the_defect": "most", "chemical_potentials_from_elements_at_0_K_eV": {"Tm": -5.3, "Hg": 0.0}, "in_equilibrium_with": ["the phases into which the crystal would decompose, in its place", "elemental Hg", "solid HgS from the Materials Project", "solid Tm₂S₃ from the Materials Project"]}, "unpaired_electrons_outside_4f_shells": {"+1": 0, "0": 1}}, "ground_state": {"method": "r²SCAN", "program": "our DFT code", "energy_above_hull_meV_per_atom": 45, "magnetic_order": "none"}, "notes_on_the_results": {"notes": ["Aligned by the mean electrostatic potential, HSE06's valence-band top lies 0.40 eV below r²SCAN's, and its conduction-band bottom 0.18 eV above r²SCAN's, whose gap is 1.91 eV with the supercell's settings. These values leave out spin–orbit coupling, which hardly changes the ground state's gap. Unless it is said below, a deep level stays put while those edges move, so its depth changes by that edge's shift.", "It isn't known whether the defect can turn negative.", "At a charge of +1, it has 4 S at 2.54 to 2.58 Å, where Hg had 4 S at 2.56 Å. At a charge of 0 the defect has the localised electron. 33% of its orbital is on one Hg, with 38% in all on three S and 10% on one Tm nearby. The Hg's 4 bonds to S, of 2.52 to 2.64 Å, lengthen by between 0.10 and 0.24 Å. The Hg moves 0.39 Å relative to those neighbours.", "At a charge of −1 it or the atoms near it can rearrange, but the best such structure that was found misses being stable by 0.15 eV where it comes nearest: it has 4 S at 2.51 to 2.70 Å and 1 Hg at 2.86 Å, where Hg had 4 S at 2.56 Å, and lies 0.3 Å off the site, and one S atom has moved 0.7 Å off its site.", "These energies put the crystal 45 meV per atom above its competing phases of other formulas, so it is taken as level with them, which narrows the chemical potentials' range or fixes them.", "These further numbers aren't settled. The distortion that traps the electron costs 0.87 eV, so that its light would peak at 1.51 eV.", "At a charge of 0 the electron is loosely trapped. In our tests such ones came out up to 1.1 eV deeper than in HSE06, so that charge's energy and levels aren't settled.", "These numbers aren't settled, and are only for information. With the Fermi level at the valence-band top, the formation energy came out at 2.22 eV at a charge of 0. A localised carrier's energy is from an orbital of the distorted cell without it, and moves with its band edge from r²SCAN to HSE06. Counted from the valence-band top, the runs put the level (+1/0) at 2.38 eV.", "With the Fermi level less than 0.16 eV above the valence-band top its energy is below zero, so it would form until it had pushed the Fermi level back.", "Only the nearest neighbours are listed, so longer bonds may be left out. HSE06 often makes so wide a gap too narrow, by a few tenths of an eV or, in the widest, by over 2 eV, so levels may lie further from one edge or both than is given, and one just inside the true gap may be missed. The edges' error also passes into the formation energies of charged states, and of those with a shallow or localised carrier."]}, "run_times": {"this_property": ["Our DFT code, r²SCAN single point (8 atoms, 75 k-points): 5 s on 4 vCPUs (Intel Xeon).", "Our DFT code, HSE06 single point with band energies (8 atoms, 75 k-points, bands at 1 k-point): 31 s on 16 vCPUs (Intel Xeon).", "Our DFT code, r²SCAN single point with band energies (8 atoms, 147 k-points, bands at 4 k-points): 4 s on 4 vCPUs (AMD EPYC 9R45).", "Our DFT code, r²SCAN DFPT Γ-point phonons, permittivity and Born charges with their ground state (8 atoms, 5×5×5 k-mesh, further k-points of its own for the field's response): 23 s on 16 vCPUs (AMD EPYC).", "Our DFT code, r²SCAN DFPT Γ-point phonons with their ground state (8 atoms, 432 k-points): 28 s on 16 vCPUs (AMD EPYC).", "pydefect, finite-size charge corrections, 15 runs: 1 to 3 s each on 4 vCPUs (AMD EPYC), summing to 24 s.", "Its runs, timed or not, include those on the perfect crystal, and any on an element, but not those behind its hull of competing phases."]}}